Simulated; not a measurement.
{"formula": "C9H7IN2O", "space_group": "P-1", "property": "relaxed structure and formation energy", "method": {"name": "r²SCAN+rVV10", "program": "dft", "known_error": "On molecular and organic crystals with hydrogen in our tests, none with a Hubbard U, it put 14 formation energies 0.1 eV per atom below their measured enthalpies, and made volumes 5% too small, on average. Its competing phases and elements may have used any of our builds. Put on one zero, their energies agreed within 0.13 meV per atom in nine of ten, but about one magnetic run in fifty ended in another state."}, "notes": ["The values with spin–orbit coupling rest on a further run, with no atom moved. All the others leave it out.", "The hull is built from a list of measured and predicted phases of these elements, in the same method. Most of those were relaxed by a learned potential and then loosely by DFT, which in a few left the potential's cell as it was.", "The formation energy leaves out zero-point energy, which matters with so much hydrogen, and in our tests those of compounds rich in N–H bonds lay 0.06 to 0.19 eV per atom below their measured enthalpies.", "The cohesive energy is relative to free atoms, and not to free molecules.", "An organic compound can lie far above the hull and still keep, since its bonds change only over high barriers.", "The groups are judged by their atoms' distances, and leave out bonds to metals.", "A label such as C1 counts that element's sites, in the structure's order.", "The formation energy is relative to graphite, H₂ molecules, O₂ molecules, N₂ molecules and solid I₂.", "Our list of phases has no other structure of this formula, so none was compared.", "In a crystal of molecules, the gap in r²SCAN+rVV10 was typically 35 to 45% narrower than by G₀W₀ in our tests."], "structure": {"cell": {"a": 4.622, "b": 9.067, "c": 11.513, "alpha": 106.98, "beta": 97.41, "gamma": 91.84}, "sites": [["C", "2i", 0.0195, 0.363, 0.2956], ["C", "2i", 0.0244, 0.2518, 0.0742], ["C", "2i", 0.0311, 0.1757, 0.8505], ["C", "2i", 0.0826, 0.6438, 0.8261], ["C", "2i", 0.1447, 0.8162, 0.2662], ["C", "2i", 0.2347, 0.1545, 0.1014], ["C", "2i", 0.2298, 0.2661, 0.3183], ["C", "2i", 0.2957, 0.5418, 0.8464], ["C", "2i", 0.3371, 0.1622, 0.2216], ["H", "2i", 0.0694, 0.5558, 0.6308], ["H", "2i", 0.0717, 0.9005, 0.3433], ["H", "2i", 0.1085, 0.7007, 0.2756], ["H", "2i", 0.2647, 0.6942, 0.0579], ["H", "2i", 0.3191, 0.0731, 0.0274], ["H", "2i", 0.3782, 0.8369, 0.2654], ["H", "2i", 0.5022, 0.0857, 0.238], ["O", "2i", 0.2594, 0.1111, 0.8519], ["N", "2i", 0.0842, 0.752, 0.0448], ["N", "2i", 0.4685, 0.4574, 0.8623], ["I", "2i", 0.392, 0.2722, 0.4984]], "relaxed_in": "r²SCAN+rVV10", "before_relaxation": {"source": "a measured one from the Crystallography Open Database", "space_group": "P-1", "cell": {"a": 4.666, "b": 9.417, "c": 11.684, "alpha": 109.75, "beta": 98.6, "gamma": 90.93}, "sites": [["C", "2i", 0.024, 0.3612, 0.2931], ["C", "2i", 0.0255, 0.249, 0.0719], ["C", "2i", 0.0386, 0.1779, 0.8485], ["C", "2i", 0.0777, 0.6477, 0.8278], ["C", "2i", 0.1356, 0.8183, 0.2689], ["C", "2i", 0.2324, 0.1532, 0.0968], ["C", "2i", 0.2318, 0.2665, 0.3146], ["C", "2i", 0.2918, 0.5453, 0.8466], ["C", "2i", 0.3349, 0.1623, 0.2168], ["H", "2i", 0.049, 0.5684, 0.6401], ["H", "2i", 0.0702, 0.8937, 0.3393], ["H", "2i", 0.1087, 0.7175, 0.2743], ["H", "2i", 0.2419, 0.7136, 0.0549], ["H", "2i", 0.3038, 0.0808, 0.0306], ["H", "2i", 0.3418, 0.8414, 0.27], ["H", "2i", 0.4766, 0.0968, 0.2322], ["O", "2i", 0.2732, 0.1227, 0.8518], ["N", "2i", 0.0835, 0.7571, 0.0479], ["N", "2i", 0.4606, 0.4631, 0.8599], ["I", "2i", 0.3942, 0.278, 0.4949]]}}, "values": {"formation_energy_eV_per_atom": -0.062, "energy_above_hull_meV_per_atom": 289, "cohesive_energy_eV_per_atom": 5.04, "band_gap_eV": 2.97, "gap_is_direct": false, "least_direct_gap_eV": 3.05, "density_g_per_cm3": 2.08, "volume_Å3_per_atom": 11.41, "magnetic_order": "none", "formation_energy_with_spin_orbit_eV_per_atom": -0.061, "band_gap_with_spin_orbit_eV": 2.96, "least_direct_gap_with_spin_orbit_eV": 3.02, "covalent_groups_of_non_metals_per_formula_unit": {"C9H7IN2O": 1}, "dimensions_of_bonding": 0, "is_polar": false, "nearest_neighbours_Å": {"H–N": 1.02, "C–H": 1.08, "C–N": 1.16, "C–O": 1.22, "C–C": 1.38, "C–I": 2.1}, "neighbours": {"C1, C6 and C9": "1 H at 1.08 Å and 2 C at 1.38 to 1.40 Å (C–C–C 119 to 121°)", "C2": "1 N at 1.39 Å and 2 C at 1.40 and 1.41 Å", "C3": "1 O at 1.22 Å, 1 N at 1.38 Å and 1 C at 1.50 Å", "C4": "3 C (1 at 1.40, 1 at 1.41 and 1 at 1.42 Å)", "C5": "3 H at 1.09 Å and 1 C at 1.50 Å", "C7": "2 C at 1.38 and 1.39 Å (120° apart) and 1 I at 2.10 Å", "C8": "1 N at 1.16 Å and 1 C at 1.42 Å (N–C–C 179°)", "H1, H2, H3, H5, H6 and H7": "1 C at 1.08 to 1.09 Å", "H4": "1 N at 1.02 Å, facing 1 N at 2.19 Å (N–H···N 155°)", "O": "1 C at 1.22 Å", "N1": "1 H at 1.02 Å and 2 C at 1.38 and 1.39 Å (C–N–C 127°)", "N2": "1 C at 1.16 Å", "I": "1 C at 2.10 Å"}, "lowest_mixture_of_other_formulas": [{"formula": "C", "share_of_atoms": 0.425}, {"formula": "NH4I", "space_group": "P4/nmm", "share_of_atoms": 0.3, "formation_energy_eV_per_atom": -0.499, "structure_is_from": "the Materials Project"}, {"formula": "NH4CH2O2N", "space_group": "Ibam", "share_of_atoms": 0.275, "formation_energy_eV_per_atom": -0.731, "structure_is_from": "the Materials Project"}], "energy_above_that_mixture_meV_per_atom": 289}, "measured": ["Measured at 120 K: a = 4.666 Å, b = 9.417 Å, c = 11.684 Å, α = 109.75°, β = 98.60° and γ = 90.93° (Garden et al., Acta Crystallographica C, 2007; COD 2016070). The relaxed volume is 4.2% smaller. In the measured cell, the relaxed fractional coordinates put every atom but H within 0.13 Å of its measured place, and every H within 0.23 Å. A measured place of H is often rough, above all where it was found with X-rays, which hardly see H and put it too near the atom that it is bonded to.", "Measured: volume 11.91 Å³/atom (120 K, diffraction).", "Measured: volume 12.28 Å³/atom (293 K, diffraction)."], "notes_on_the_results": {"notes": ["DFT reaches this structure both by itself and after a learned potential has taken the relaxation's first steps. No distortion of lower symmetry was looked for, except any that an order of spins or orbitals brings, so the crystal may be unstable against one.", "The strongest bonds, judged by their lengths, form separate C₉H₇ON₂I groups, and the shortest contact between those is H–N at 2.19 Å. Between atoms other than H it is N–N at 3.01 Å.", "No moments survive from a start with parallel spins.", "The band gap is indirect, from the zone-boundary point k = (0.5, 0, 0) to the zone-boundary point k = (0, 0, 0.5). The least direct gap lies at the zone-boundary point k = (0, 0.5, 0). Here k is in the reciprocal axes of the conventional cell."]}, "run_times": {"relaxation_and_ground_state": ["The learned potential PET-MAD, first guess at the structure, which DFT may not use (40 atoms): 38 s on 4 vCPUs (AMD EPYC).", "r²SCAN+rVV10 single point, 3 runs (40 atoms): from 7 s (16 k-points) to 12 s (24 k-points, spin-polarised) on 16 vCPUs (AMD EPYC), summing to 31 s.", "r²SCAN+rVV10 relaxation, 5 runs (40 atoms): from 9 s (24 k-points, 2 steps) to 37 s (24 k-points, 15 steps) on 16 vCPUs (AMD EPYC), summing to 1.8 min.", "r²SCAN+rVV10 single point with band energies, 2 runs (40 atoms, 24 k-points): 10 s (bands at 36 k-points) and 16 s (bands at 70 k-points) on 16 vCPUs (AMD EPYC).", "r²SCAN+rVV10+SOC single point with band energies (40 atoms, 16 k-points, bands at 11 k-points): 16 s on 16 vCPUs (AMD EPYC).", "Together these used 50 vCPU-minutes."]}}